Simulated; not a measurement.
{"formula": "SrAg7Zn5", "space_group": "Imm2", "property": "orbital make-up of the electronic states", "method": {"name": "r²SCAN, with Löwdin's projections of the states", "program": "our DFT code", "known_error": "In our tests on 61 crystals, our DFT code and VASP agreed within 0.05 eV on a centre and 1 point on a share nine times in ten, but another choice of orbitals often changes a share by 10 to 60% of itself, and typically moves a centre by 0.1 eV, or by 0.3 for an early metal's d and 0.7 for a metal's p."}, "notes": ["Our DFT code projects the states on free atoms' orbitals, made orthogonal by Löwdin's method, and our own script averages over energy, so counts and shares are approximate.", "A shell's centre is the mean energy of the middle 80% of its filled states, over all its element's atoms, and its marks are the means around their 10% and 90% points. Its count includes its share of the bonds, so a formally empty shell has one too.", "In our tests against measurement (in arXiv:1505.05245 and arXiv:2007.11150), r²SCAN put the d states of Zn and Cd 1.6 to 3.2 eV too high.", "Energies are from the Fermi level, and states are counted down to −12 eV, or −17 for Zn 3d. A shell may have gaps between its marks, so its centre is a mean and needn't be a level. Weight in a distant band can pull a mark far out, and the centre too.", "Densities of states are of both spins, and are converged to about 5%, except beside narrow peaks and in dips. Those at the Fermi level are averaged over about 0.1 eV, so beside a steep edge they take in its tail.", "The empty d shell of Sr is projected on for the shares, and not for the counts.", "The d shell of Sr is wide enough to take in part of the neighbours' states, so its weight at the Fermi level can be too high."], "caution": "Some of these results are doubtful; see the notes after them.", "structure": {"cell": {"a": 5.206, "b": 9.328, "c": 9.384}, "sites": [["Sr", "2a", 0, 0, 0], ["Ag", "2a", 0, 0, 0.3476], ["Ag", "2a", 0, 0, 0.6488], ["Ag", "2b", 0, 0.5, 0.2783], ["Ag", "4d", 0, 0.2832, 0.5057], ["Ag", "4d", 0, 0.3506, 0.0024], ["Zn", "2b", 0, 0.5, 0.7344], ["Zn", "8e", 0.2502, 0.2531, 0.754]], "relaxed_in": "r²SCAN", "starting_structure": "a calculated one from the Alexandria database"}, "values": {"filled_shells": {"Ag 4d": {"electrons_per_atom": 9.9, "centre_eV": -5.07, "lower_mark_eV": -6.2, "upper_mark_eV": -4.0}, "Zn 3d": {"electrons_per_atom": 10.0, "centre_eV": -7.68, "lower_mark_eV": -8.1, "upper_mark_eV": -7.0}}, "states_at_the_fermi_level_per_eV_per_atom": 0.31, "mean_states_per_eV_per_atom_in_ranges_from_the_fermi_level": {"−1.5 to 0 eV": 0.28, "−0.3 to 0 eV": 0.33, "0 to 0.3 eV": 0.31, "0 to 1.5 eV": 0.32}, "shares_at_the_fermi_level_percent": {"Sr 4d": 16, "Ag 4d": 7, "Zn 3d": 1, "the rest": 77}, "states_at_the_fermi_level_per_eV_per_atom_of_its_element": {"Sr 4d": 0.64, "Ag 4d": 0.039, "Zn 3d": 0.007}}, "ground_state": {"method": "r²SCAN", "program": "our DFT code", "energy_above_hull_meV_per_atom": 9, "magnetic_order": "none"}, "notes_on_the_results": {"notes": ["Within 1.5 eV of the Fermi level the density of states, per eV and atom and averaged over about 0.1 eV, is highest (0.35) at +1.40 eV. Within 1.5 eV of the Fermi level it is lowest (0.24) at −1.40 eV.", "The rest of the states lies in shells that aren't named, such as most elements' outer s, or in no orbital, as between the atoms. At the Fermi level it is so large that the named shells are a poor description. Most metals' empty p shells aren't projected on, so their neighbours' counts and shares take in part of that weight."]}, "run_times": {"this_property": ["Our DFT code, r²SCAN single point with density of states, 2 runs (13 atoms, 8×8×8 k-mesh, 15×15×15 k-mesh for the density of states): 2.4 to 2.5 min each on 16 vCPUs (AMD EPYC).", "Of these, the runs added for the analysis of the shells (methods run: r²SCAN) used 39 vCPU-minutes.", "Of these, the runs added for the analysis of the Fermi level (methods run: r²SCAN) used 40 vCPU-minutes.", "A calculation may also rest on runs that weren't added for it."]}}